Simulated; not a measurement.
{"formula": "CsGeTaS5", "space_group": "P-1", "property": "Seebeck coefficient against doping and temperature", "of": {"carriers": "holes"}, "method": {"name": "Boltzmann equation at a constant relaxation time, on HSE06's bands with spin–orbit coupling, as our own script fitted them to its levels and r²SCAN's", "program": "The DFT code and BoltzTraP2 26.3.1", "known_error": "In our only tests with gaps over 1 eV in r²SCAN, on three oxides and TiCoSb, whose gaps reach 2.2 eV, it fell short of all 14 measured coefficients, typically by a third. Our checks add no k-points between the lines that a note describes, so a value can occasionally be off by several times what they show, above all where many bands cross near an edge, as in a supercell."}, "notes": ["Each mass is that of one parabolic band with as many holes and the same conductivity or Seebeck coefficient.", "The values without an axis are for grains of all orientations side by side. In so low a symmetry the axes are the conductivity's principal ones, which are found anew at each doping and temperature.", "While one sign of carrier conducts, the coefficient depends on how the relaxation time changes with energy, and not on its length. The second set of values has scattering in proportion to the density of states, which in doped crystals missed measurements by more, nearly always falling short, and sometimes had the wrong sign.", "Doping only moves the Fermi level in the static crystal's bands, which is crude at 10²¹ per cm³. Phonon drag and polarons are left out, and whether the crystal can be so doped or so heated isn't calculated.", "The remaining notes are on the crystal's structure and ground state.", "The gap in r²SCAN+rVV10 is typically 20 to 30% too narrow, by our tests."], "caution": "Some of these results are doubtful; see the notes after them.", "structure": {"cell": {"a": 7.036, "b": 7.181, "c": 9.189, "alpha": 69.43, "beta": 77.63, "gamma": 74.09}, "sites": [["Cs", "2i", 0.0921, 0.3666, 0.3175], ["Ge", "2i", 0.4786, 0.7036, 0.3749], ["Ta", "2i", 0.2606, 0.9712, 0.9949], ["S", "2i", 0.0671, 0.7736, 0.9663], ["S", "2i", 0.1918, 0.8695, 0.2897], ["S", "2i", 0.2832, 0.1265, 0.7054], ["S", "2i", 0.4261, 0.6162, 0.6396], ["S", "2i", 0.4268, 0.2467, 0.9945]], "relaxed_in": "r²SCAN+rVV10", "starting_structure": "a calculated one from the Materials Project"}, "values": {"net_doping_per_cm3": [1e+18, 1e+19, 1e+20, 1e+21], "seebeck_coefficient_microvolt_per_K": {"300 K": [613, 415, 224, 72], "600 K": [708, 510, 314, 136], "900 K": [763, 565, 368, 180]}, "seebeck_coefficient_with_scattering_by_density_of_states_microvolt_per_K": {"300 K": [557, 359, 167, 12], "600 K": [644, 446, 249, 70], "900 K": [699, 503, 306, 120]}, "seebeck_coefficient_by_axis_microvolt_per_K": {"best conducting": {"300 K": [606, 408, 215, 54], "600 K": [689, 490, 294, 111], "900 K": [737, 539, 341, 151]}, "second": {"300 K": [632, 435, 245, 88], "600 K": [736, 538, 342, 164], "900 K": [796, 600, 403, 215]}, "third": {"300 K": [632, 435, 252, 144], "600 K": [767, 569, 373, 188], "900 K": [807, 609, 411, 215]}}, "conductivity_over_relaxation_time_1e18_per_ohm_m_s": {"300 K": [0.02, 0.2, 1.9, 13], "600 K": [0.013, 0.13, 1.3, 9.8], "900 K": [0.0093, 0.093, 0.91, 7.7]}, "conductivity_over_relaxation_time_by_axis_1e18_per_ohm_m_s": {"best conducting": {"300 K": [0.043, 0.43, 4.1, 24], "600 K": [0.026, 0.26, 2.5, 17], "900 K": [0.016, 0.16, 1.6, 13]}, "second": {"300 K": [0.012, 0.12, 1.2, 9.9], "600 K": [0.0095, 0.095, 0.93, 8.1], "900 K": [0.0078, 0.078, 0.77, 7.1]}, "third": {"300 K": [0.0043, 0.042, 0.4, 4.1], "600 K": [0.0041, 0.041, 0.4, 4.0], "900 K": [0.0037, 0.037, 0.37, 3.5]}}, "undoped_seebeck_coefficient_microvolt_per_K": {"900 K": -639}, "undoped_seebeck_coefficient_with_scattering_by_density_of_states_microvolt_per_K": {"900 K": -928}, "undoped_seebeck_coefficient_by_axis_microvolt_per_K": {"best conducting": {"900 K": -900}, "second": {"900 K": 320}, "third": {"900 K": 427}}, "undoped_conductivity_over_relaxation_time_1e18_per_ohm_m_s": {"900 K": 0.0004}, "undoped_conductivity_over_relaxation_time_by_axis_1e18_per_ohm_m_s": {"best conducting": {"900 K": 0.00094}, "second": {"900 K": 0.00017}, "third": {"900 K": 8.1e-05}}, "undoped_carriers_of_each_sign_per_cm3": {"900 K": 8000000000000000.0}, "fermi_level_below_the_valence_band_top_eV": {"300 K": [-0.12, -0.06, 0.0, 0.1], "600 K": [-0.31, -0.19, -0.07, 0.07], "900 K": [-0.53, -0.35, -0.17, 0.02]}, "conductivity_mass_in_electron_masses": {"300 K": [1.4, 1.4, 1.5, 2.2], "600 K": [2.2, 2.2, 2.2, 2.9], "900 K": [3.0, 3.0, 3.1, 3.6]}, "seebeck_mass_in_electron_masses": {"300 K": [2.5, 2.5, 2.5, 2.5], "600 K": [2.6, 2.6, 2.6, 2.7], "900 K": [2.7, 2.7, 2.7, 2.7]}, "highest_power_factor_over_relaxation_time_1e10_W_per_m_K2_s": {"300 K": 11, "600 K": 19, "900 K": 25}, "doping_at_that_power_factor_per_cm3": {"300 K": 2e+20, "600 K": 6e+20, "900 K": 1e+21}, "seebeck_coefficient_at_that_power_factor_microvolt_per_K": {"300 K": 158, "600 K": 174, "900 K": 180}, "gap_of_these_bands_eV": 1.7}, "ground_state": {"method": "r²SCAN+rVV10", "program": "dft", "energy_above_hull_meV_per_atom": 0, "magnetic_order": "none"}, "notes_on_the_results": {"notes": ["The bands are r²SCAN's, corrected by a fit to HSE06's own levels at 37 k-points. Near the edges the fit misses a point that is left out of it by about 8 meV, on average.", "The bands have a gap of 1.70 eV, against a gap of 1.24 eV in r²SCAN with spin–orbit coupling.", "Within 0.3 eV of their top, the valence bands have maxima at Γ (one valley), at a point near k = (−0.02, 0.05, 0.23) (2 valleys, 0.15 eV lower), at Γ (one valley, 0.19 eV lower), at the zone-boundary point k = (0.5, 0, 0.5) (one valley, 0.22 eV lower) and further off at other points. Here k is in the reciprocal axes of the conventional cell. Valleys with a barrier of under 15 meV between them count as one. Where two bands cross, the interpolation can make the crossing look like a valley.", "The sums count the calculated bands' states within 1.2 eV of the band edges, with BoltzTraP2's limit on the Fermi function's argument (fd._FD_XMAX) set to 60. For the second set, our script finds the mean squared velocity at each energy in bins of 0.005 meV, on up to eight randomly shifted k-meshes.", "BoltzTraP2 interpolated the bands from 1,634 k-points that symmetry leaves distinct, and misses further points near the edges by about 1 meV. The crystal's lattice planes lie up to 8.5 Å apart, so each k-point near a band edge was put on a line of 16 across the zone, at right angles to those planes. As a check, the sums were repeated with lines of half as many, and with a Fourier series that is smoother from one line to the next, each time with other random shifts. That changes the given tables of Seebeck coefficients and conductivities by 2% or less, with a coefficient's size taken as at least 86 μV/K and at most 500.", "The undoped values hang on the gap, and the coefficient above all on the assumption that electrons and holes have the same relaxation time. At 900 K they hold only for a perfect crystal, since a real one's defects can outnumber so few carriers. At 300 and 600 K so few carriers cross the gap that they aren't given.", "The highest power factor is sought among the dopings of 10¹⁷ to 10²¹ per cm³ that give the coefficient the carriers' own sign, and leave the Fermi level within 0.5 eV of the gap. At 900 K it is still rising at one of those limits."]}, "run_times": {"this_property": ["r²SCAN single point (16 atoms, 24 k-points): 12 s on 4 vCPUs (AMD EPYC).", "r²SCAN single point (16 atoms, 112 k-points): 14 s on 16 vCPUs (AMD EPYC).", "r²SCAN single point with band energies, 2 runs (16 atoms, 24 k-points): 8 s (bands at 22 k-points) and 11 s (bands at 105 k-points) on 16 vCPUs (AMD EPYC).", "r²SCAN single point with band energies (16 atoms, 24 k-points, bands at 15 k-points): 14 s on 4 vCPUs (AMD EPYC).", "r²SCAN+SOC single point with band energies, 8 runs (16 atoms, 24 k-points): from 16 s (bands at 7 k-points) to 1.8 min (bands at 81 k-points) on 16 vCPUs, summing to 7.5 min.", "Gaussian-process model of a hybrid's correction to the bands, 3 runs: 2 to 3 s each on 4 vCPUs (AMD EPYC), summing to 8 s.", "HSE06+SOC single point with band energies, 2 runs (16 atoms, 12 k-points, light settings): 2.3 min (bands at 12 k-points) and 3.0 min (bands at 18 k-points) on 32 vCPUs (Intel Xeon).", "r²SCAN+SOC single point with band energies, 12 runs (16 atoms, 24 k-points): from 51 s (bands at 105 k-points) to 5.1 min (bands at 104 k-points) on 16 vCPUs (Intel Xeon), summing to 24 min.", "BoltzTraP2, band interpolation and Boltzmann transport, 3 runs (16 atoms, 13 bands): from 12 s (818 irreducible k-points) to 19 s (1,634 irreducible k-points) on 4 vCPUs (AMD EPYC), summing to 47 s.", "BoltzTraP2, band interpolation and search for valleys (16 atoms, 13 bands, 385 irreducible k-points): 3 s on 4 vCPUs (AMD EPYC).", "Together these used 12 vCPU-hours."]}}